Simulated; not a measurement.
{"formula": "TmAs", "space_group": "Fm-3m", "property": "band gap", "method": {"name": "HSE06, without phonons or spin–orbit coupling", "program": "our DFT code", "known_error": "In our tests HSE06 closed several narrow gaps, of up to 0.3 eV, and an optical one of 0.75 eV. A zero can also be false where the real crystal has a lower symmetry."}, "notes": ["The remaining notes are on the crystal's structure and ground state.", "Tm is calculated as trivalent, with its 4f electrons held in the core, so their moment and levels are left out. Its PAW file is pslibrary's, regenerated with an added f projector that was set by agreement with VASP."], "values": {"band_gap_eV": 0.0}, "structure": {"cell": {"a": 5.719}, "sites": [["Tm", "4a", 0, 0, 0], ["As", "4b", 0.5, 0.5, 0.5]], "relaxed_in": "r²SCAN", "starting_structure": "a measured one from the Crystallography Open Database"}, "ground_state": {"method": "r²SCAN", "program": "our DFT code", "energy_above_hull_meV_per_atom": 0, "band_gap_eV": 0.0, "magnetic_order_without_4f_moments": "none"}, "run_times": {"this_property": ["Our DFT code, HSE06 single point with band energies (2 atoms, 7×7×7 k-mesh, bands at 1 k-point): 13 s on 16 vCPUs (AMD EPYC)."]}}